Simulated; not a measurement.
{"formula": "CsRe(H3PO4)(HPO4)2", "space_group": "P-1", "property": "relaxed structure and formation energy", "method": {"name": "r²SCAN", "program": "dft", "known_error": "On oxides and halides in our tests, it missed measured formation enthalpies by 0.07 eV per atom and volumes by 1% on average. Its competing phases and elements may have used any of our builds. Put on one zero, their energies agreed within 0.13 meV per atom in nine of ten, but about one magnetic run in fifty ended in another state."}, "notes": ["The values with spin–orbit coupling rest on a further run, with no atom moved and the spins started along c. All the others leave it out.", "The hull is built from a list of measured and predicted phases of these elements, in the same method. Most of those were relaxed by a learned potential and then loosely by DFT, which in a few left the potential's cell as it was.", "In our tests the cohesive energies of 22 transition metals missed by 0.4 eV per atom on average, and a compound carries its elements' errors in proportion.", "The formation energy leaves out zero-point energy, which matters with so much hydrogen.", "A label such as H1 counts that element's sites, in the structure's order.", "The formation energy is relative to bcc Cs, hcp Re, H₂ molecules, black P (measured enthalpies usually start from red P or else from white P, which lies higher) and O₂ molecules.", "Our list of phases has no other structure of this formula, so none was compared.", "The magnetic orders were compared without spin–orbit coupling, which is strong on Re, and can change which is lowest.", "r²SCAN can choose the wrong magnetic order, or give one to a crystal that really has none."], "caution": "Some of these results are doubtful; see the notes after them.", "structure": {"cell": {"a": 8.675, "b": 8.668, "c": 8.818, "alpha": 116.86, "beta": 102.05, "gamma": 97.34}, "sites": [["Cs", "2i", 0.1541, 0.2617, 0.4301], ["Re", "2i", 0.0605, 0.5418, 0.1412], ["H", "2i", 0.2035, 0.9744, 0.9825], ["H", "2i", 0.301, 0.9729, 0.7346], ["H", "2i", 0.4303, 0.7391, 0.3204], ["H", "2i", 0.4339, 0.3041, 0.9391], ["H", "2i", 0.443, 0.701, 0.7773], ["P", "2i", 0.1748, 0.2283, 0.8898], ["P", "2i", 0.2628, 0.7433, 0.9987], ["P", "2i", 0.3734, 0.7436, 0.5461], ["O", "2i", 0.0323, 0.2417, 0.7608], ["O", "2i", 0.1221, 0.5996, 0.8296], ["O", "2i", 0.1648, 0.3345, 0.0824], ["O", "2i", 0.1738, 0.0362, 0.8384], ["O", "2i", 0.2006, 0.6379, 0.4353], ["O", "2i", 0.2175, 0.9273, 0.0686], ["O", "2i", 0.2654, 0.6966, 0.15], ["O", "2i", 0.3338, 0.3219, 0.875], ["O", "2i", 0.3857, 0.9437, 0.6705], ["O", "2i", 0.4227, 0.7504, 0.9587], ["O", "2i", 0.4584, 0.6625, 0.655], ["O", "2i", 0.5114, 0.2568, 0.5685]], "relaxed_in": "r²SCAN", "before_relaxation": {"source": "a calculated one from the Open Quantum Materials Database", "space_group": "P-1", "cell": {"a": 8.53, "b": 8.558, "c": 8.686, "alpha": 117.36, "beta": 102.48, "gamma": 97.5}, "sites": [["Cs", "2i", 0.1492, 0.2644, 0.4307], ["Re", "2i", 0.0621, 0.5434, 0.1416], ["H", "2i", 0.204, 0.9819, 0.9784], ["H", "2i", 0.3123, 0.9792, 0.7377], ["H", "2i", 0.4377, 0.7438, 0.3168], ["H", "2i", 0.4401, 0.3076, 0.9386], ["H", "2i", 0.459, 0.7041, 0.7841], ["P", "2i", 0.1765, 0.2267, 0.8858], ["P", "2i", 0.2658, 0.7492, 0.9989], ["P", "2i", 0.3887, 0.7471, 0.5496], ["O", "2i", 0.0256, 0.2314, 0.7511], ["O", "2i", 0.1221, 0.5974, 0.823], ["O", "2i", 0.1679, 0.3323, 0.0844], ["O", "2i", 0.1799, 0.0308, 0.833], ["O", "2i", 0.2088, 0.6381, 0.4424], ["O", "2i", 0.217, 0.9346, 0.0696], ["O", "2i", 0.2723, 0.7025, 0.154], ["O", "2i", 0.3366, 0.3274, 0.8722], ["O", "2i", 0.4018, 0.9531, 0.6746], ["O", "2i", 0.4302, 0.7568, 0.9596], ["O", "2i", 0.4819, 0.6686, 0.6614], ["O", "2i", 0.4983, 0.2561, 0.5717]]}}, "values": {"formation_energy_eV_per_atom": -1.845, "energy_above_hull_meV_per_atom": 0, "cohesive_energy_eV_per_atom": 4.76, "band_gap_eV": 1.99, "gap_is_direct": true, "least_direct_gap_eV": 1.99, "density_g_per_cm3": 3.62, "volume_Å3_per_atom": 12.71, "magnetic_order": "antiferromagnetic", "kind_of_order_is_decided_in_this_method": true, "net_moment_μB_per_formula_unit": 0.0, "formation_energy_with_spin_orbit_eV_per_atom": -1.842, "band_gap_with_spin_orbit_eV": 1.91, "dimensions_of_bonding": 3, "is_polar": false, "nearest_neighbours_Å": {"H–O": 0.99, "P–O": 1.5, "Re–O": 2.01, "Cs–O": 3.1}, "neighbours": {"Cs": "13 O at 3.10 to 3.86 Å [1 more O at 4.32 Å]", "Re": "5 O (4 at 2.01 to 2.05 and 1 at 2.32 Å) and 1 Re at 2.22 Å", "H1, H2, H3, H4 and H5": "1 O at 0.99 to 1.02 Å, facing 1 O at 1.51 to 1.71 Å (O–H···O 156 to 177°)", "P1, P2 and P3": "4 O at 1.50 to 1.57 Å", "O1": "1 P at 1.55 Å, 1 Re at 2.03 Å (P–O–Re 118°) and 2 Cs at 3.37 and 3.86 Å", "O2": "1 P at 1.56 Å, 1 Re at 2.01 Å (P–O–Re 119°) and 2 Cs at 3.52 and 3.66 Å", "O3": "1 P at 1.55 Å, 1 Re at 2.02 Å (P–O–Re 118°) and 1 Cs at 3.41 Å", "O4": "1 P at 1.51 Å and 1 Cs at 3.19 Å", "O5": "1 P at 1.51 Å, 1 Re at 2.32 Å (P–O–Re 132°) and 2 Cs at 3.21 and 3.59 Å", "O6 and O8": "1 H at 1.00 to 1.01 Å, 1 P at 1.57 Å and 1 Cs at 3.41 to 3.67 Å", "O7": "1 P at 1.56 Å and 1 Re at 2.05 Å (P–O–Re 120°)", "O9": "1 H at 1.01 Å and 1 P at 1.55 Å", "O10": "1 P at 1.50 Å", "O11": "1 H at 1.02 Å, 1 P at 1.55 Å and 2 Cs at 3.49 and 3.64 Å", "O12": "1 H at 0.99 Å, 1 P at 1.56 Å and 1 Cs at 3.10 Å"}, "shortest_distances_of_other_pairs_Å": {"Cs–P": 3.93}, "lowest_mixture_of_other_formulas": [{"formula": "Cs(H3PO4)(H2PO4)", "space_group": "P2_1/c", "share_of_atoms": 0.727, "formation_energy_eV_per_atom": -1.805, "structure_is_from": "the Materials Project"}, {"formula": "ReP2O7", "space_group": "P2_1", "share_of_atoms": 0.227, "formation_energy_eV_per_atom": -2.075, "structure_is_by_analogy": true}, {"formula": "ReO2", "space_group": "Pbcn", "share_of_atoms": 0.034, "formation_energy_eV_per_atom": -1.644, "structure_is_from": "the Materials Project"}, {"formula": "Re", "share_of_atoms": 0.011}], "energy_above_that_mixture_meV_per_atom": -5}, "notes_on_the_results": {"notes": ["DFT reaches this structure both by itself and after a learned potential has taken the relaxation's first steps. No distortion of lower symmetry was looked for, except any that an order of spins or orbitals brings, so the crystal may be unstable against one.", "Through its 5 O, Re shares corners with 5 P. Through their 4 O, P1 and P2 each share corners with 2 Re. Through its 4 O, P3 shares a corner with 1 Re. That count leaves out Cs.", "The band gap is direct, at Γ. The conduction bands are as low at the zone-boundary point k = (0, 0.5, 0), to within 0.01 eV. Here k is in the reciprocal axes of the conventional cell.", "Without a U, the gap in r²SCAN of a compound with moments on an open d shell can be several times too narrow."]}, "run_times": {"relaxation_and_ground_state": ["The learned potential PET-MAD, first guess at the structure, which DFT may not use (44 atoms): 18 s on 4 vCPUs (Intel Xeon).", "r²SCAN single point, 33 runs: from 9 s (44 atoms, 3×3×3 k-mesh, light settings) to 96 s (44 atoms, 96 k-points, spin-polarised) on 16 vCPUs (AMD EPYC), summing to 12 min.", "r²SCAN relaxation, 7 runs (44 atoms): from 23 s (48 k-points, 2 steps) to 87 s (3×3×3 k-mesh, spin-polarised, 8 steps) on 16 vCPUs (AMD EPYC), summing to 5.2 min.", "r²SCAN single point (44 atoms, 3×3×3 k-mesh, spin-polarised): 34 s on 16 vCPUs (Intel Xeon).", "r²SCAN relaxation, 2 runs (44 atoms, spin-polarised): 85 s (96 k-points, 2 steps) and 2.3 min (48 k-points, 13 steps) on 16 vCPUs (AMD EPYC).", "r²SCAN single point with band energies, 3 runs (44 atoms, spin-polarised): from 33 s (18 k-points, bands at 12 k-points) to 3.1 min (96 k-points, bands at 96 k-points) on 16 vCPUs (AMD EPYC), summing to 6.0 min.", "r²SCAN+SOC single point with band energies (44 atoms, 18 k-points, bands at 12 k-points): 7.7 min on 16 vCPUs (AMD EPYC).", "Together these used 9.5 vCPU-hours."]}}